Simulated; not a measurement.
{"formula": "VNi4Pd3", "space_group": "I4/mmm", "property": "relaxed structure and formation energy", "method": {"name": "r²SCAN", "program": "dft", "known_error": "On magnetic metals in our tests, it missed measured formation enthalpies by 0.08 eV per atom and volumes by 2% on average. Its competing phases and elements may have used any of our builds. Put on one zero, their energies agreed within 0.13 meV per atom in nine of ten, but about one magnetic run in fifty ended in another state."}, "notes": ["A learned potential took the relaxation's first steps, and DFT finished it. No distortion of lower symmetry was looked for, except any that an order of spins or orbitals brings, so the crystal may be unstable against one.", "The hull is built from a list of measured and predicted phases of these elements, in the same method. Most of those were relaxed by a learned potential and then loosely by DFT, which in a few left the potential's cell as it was.", "In our tests the cohesive energies of 22 transition metals missed by 0.4 eV per atom on average, and a compound carries its elements' errors in proportion.", "The states at the Fermi level are averaged over about 0.1 eV.", "A label such as Pd1 counts that element's sites, in the structure's order.", "The formation energy is relative to bcc V, ferromagnetic fcc Ni and fcc Pd (ferromagnetic in r²SCAN, unlike the real metal; the moments lower that metal by about 10 meV per Pd atom).", "Our list of phases has no other structure of this formula, so none was compared."], "caution": "Some of these results are doubtful; see the notes after them.", "values": {"formation_energy_eV_per_atom": -0.06, "energy_above_hull_meV_per_atom": 86, "cohesive_energy_eV_per_atom": 4.51, "band_gap_eV": 0.0, "states_at_fermi_level_per_eV_per_atom": 0.8, "unenhanced_sommerfeld_coefficient_mJ_per_K2_per_mol_of_atoms": 1.89, "density_g_per_cm3": 10.11, "volume_Å3_per_atom": 12.42, "magnetic_order": "ferrimagnetic", "kind_of_order_is_decided_in_this_method": true, "net_moment_μB_per_formula_unit": 0.33, "dimensions_of_bonding": 3, "is_polar": false, "nearest_neighbours_Å": {"Ni–Pd": 2.52, "V–Ni": 2.52}, "neighbours": {"V": "8 Ni at 2.52 Å and 4 Pd at 2.65 Å [cuboctahedron]", "Ni": "2 V at 2.52 Å, 6 Pd (2 at 2.52, 2 at 2.61 and 2 at 2.64 Å) and 4 Ni at 2.65 Å [cuboctahedron]", "Pd1": "8 Ni at 2.52 Å and 4 V at 2.65 Å [cuboctahedron]", "Pd2": "8 Ni (4 at 2.61 and 4 at 2.64 Å) and 4 Pd at 2.65 Å [cuboctahedron]"}, "shortest_distances_of_other_pairs_Å": {"V–V": 3.75}, "lowest_mixture_of_other_formulas": [{"formula": "VPd5", "space_group": "Cmmm", "share_of_atoms": 0.45, "formation_energy_eV_per_atom": -0.224, "structure_is_from": "Alexandria"}, {"formula": "Ni", "share_of_atoms": 0.35}, {"formula": "VNi3", "space_group": "I4/mmm", "share_of_atoms": 0.2, "formation_energy_eV_per_atom": -0.223, "structure_is_from": "the Materials Project"}], "energy_above_that_mixture_meV_per_atom": 86}, "structure": {"cell": {"a": 3.752, "c": 14.116}, "sites": [["V", "2a", 0, 0, 0], ["Ni", "8g", 0, 0.5, 0.1196], ["Pd", "2b", 0, 0, 0.5], ["Pd", "4e", 0, 0, 0.2516]], "relaxed_in": "r²SCAN", "before_relaxation": {"source": "a calculated one from the Alexandria database", "space_group": "I4/mmm", "cell": {"a": 3.778, "c": 14.398}, "sites": [["V", "2a", 0, 0, 0], ["Ni", "8g", 0, 0.5, 0.1194], ["Pd", "2b", 0, 0, 0.5], ["Pd", "4e", 0, 0, 0.2515]]}}, "notes_on_the_results": {"notes": ["DFT often gives a metal weak moments that the real one lacks, so this one's may not be real."]}, "run_times": {"relaxation_and_ground_state": ["The learned potential PET-OMat, first guess at the structure, which DFT may not use (8 atoms): 7 s on 4 vCPUs (AMD EPYC).", "r²SCAN single point (8 atoms, 100 k-points, spin-polarised): 2.7 min on 4 vCPUs (Intel Xeon).", "r²SCAN single point, 2 runs (16 atoms, spin-polarised, light settings): 32 s (256 k-points) and 52 s (288 k-points) on 16 vCPUs (AMD EPYC).", "r²SCAN relaxation, 3 runs: from 7 s (8 atoms, 1,125 k-points, 4 steps) to 20 s (16 atoms, 196 k-points, spin-polarised, 8 steps) on 16 vCPUs (AMD EPYC), summing to 36 s.", "r²SCAN relaxation (8 atoms, 400 k-points, 5 steps): 22 s on 4 vCPUs (Intel Xeon).", "r²SCAN single point, 5 runs (8 atoms): from 12 s (512 k-points, light settings) to 53 s (1,125 k-points, spin-polarised) on 4 vCPUs (Intel Xeon), summing to 2.5 min.", "r²SCAN single point (16 atoms, 256 k-points, spin-polarised, light settings): 45 s on 16 vCPUs (Intel Xeon).", "r²SCAN relaxation (16 atoms, 196 k-points, spin-polarised, 7 steps): 3.2 min on 16 vCPUs (AMD EPYC).", "r²SCAN single point with band energies (8 atoms, 1,125 k-points, bands at 223 k-points, spin-polarised): 21 s on 16 vCPUs (AMD EPYC).", "Together these used 2.1 vCPU-hours."]}}